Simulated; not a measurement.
{"formula": "SnTe", "space_group": "Fm-3m", "property": "a structure, formation energy and energy above competing phases from up to four learned potentials", "method": {"name": "a look by learned potentials, starting from the crystal as relaxed in r²SCAN+rVV10", "program": "UPET 0.3.1; MACE 0.3.16; ASE 3.30", "run_in": "the learned potential PET-MAD", "as_run": ["Learned potentials relaxed the crystal again, with its symmetry kept, so the structure and all values here come from their relaxations and not from DFT's. They give no moments and no gap. This is PET-MAD's structure."], "in_general": "Up to four learned potentials, and not DFT, relax the crystal, its elements and its likeliest competing phases: PET-MAD 1.6 and PET-OMATPES, which learned r²SCAN, and PET-OMat and MACE-MPA-0, which learned PBE. The first that suits it gives the values. None has dispersion or tells magnetic orders apart. For nine in ten dense, nonmagnetic crystals, volume was within 1% of r²SCAN's, and energy above competing phases within 25 meV per atom. ASE relaxes each structure, and our own scripts compare their energies. A gas is taken as a solid, with a fixed correction to r²SCAN's gas in the potentials that learned that functional."}, "notes": ["potential | learned from | space group | volume (Å³ per atom) | formation energy (eV per atom) | height above the lowest mixture (meV per atom) | height above the formula's lowest other listed structure (meV per atom)", "Fixed settings of the potentials' relaxations of a crystal and its competing phases, unless a run says otherwise: BFGS moves the atoms and the cell together, in steps of up to 0.15 Å, until the forces are under 0.003 eV/Å or ten energies in a row lie within 0.04 meV per atom. It stops after 300 steps, or fewer in a cell of over 20 atoms, and has then settled only if its energy moved by under 2 meV per atom in the last fifth of those steps."], "structure": {"cell": {"a": 6.33}, "sites": [["Sn", "4a", 0, 0, 0], ["Te", "4b", 0.5, 0.5, 0.5]], "relaxed_in": "r²SCAN+rVV10", "starting_structure": "a measured one from the Crystallography Open Database"}, "values": {"volume_in_a_learned_potential_at_its_own_relaxed_structure_in_Å³_per_atom": 32.55, "formation_energy_in_a_learned_potential_at_its_own_relaxed_structures_in_eV_per_atom": -0.284, "energy_above_competing_phases_in_a_learned_potential_at_its_own_relaxed_structures_in_meV_per_atom": -35}, "notes_on_the_results": {"notes": ["Learned potentials relaxed the crystal again, with its symmetry kept, so the structure and all values here come from their relaxations and not from DFT's. They give no moments and no gap. This is PET-MAD's structure.", "Relaxed SnTe: space group Fm-3m, 2 atoms in the primitive cell, 32.55 Å³ per atom, 6.28 g/cm³", "{\"group\": \"Fm-3m\", \"cell\": {\"a\": 6.386}, \"sites\": [[\"Sn\", \"4a\", 0, 0, 0], [\"Te\", \"4b\", 0.5, 0.5, 0.5]]}", "Neighbours: Sn has 6 Te at 3.19 Å [SnTe₆ octahedron]. Te has 6 Sn at 3.19 Å.", "PET-MAD | r²SCAN | Fm-3m | 32.55 | −0.284 | −35 | −28", "PET-OMATPES | r²SCAN | Fm-3m | 32.36 | −0.269 | −25 | −23", "PET-OMat | PBE | Fm-3m | 32.87 | −0.298 | −44 | −37", "MACE-MPA-0 | PBE | Fm-3m | 32.70 | −0.306 | −37 | −29", "Each potential's energies are on its own scale. It relaxed the elements too, and the listed phases that were likeliest to compete: 4 compounds of other formulas and one other structure of this formula. In PET-MAD the energy above these competing phases is −35 meV per atom, which is the height above the mixture.", "In each potential, the lowest mixture is 94% Sn₇Te₈ (from our own calculations, space group R3m) and 6% elemental Sn (space group Fd-3m), by atoms. In each potential, the formula's lowest other listed structure is SnTe (structure by analogy, space group Cmcm).", "Relaxing the crystal took 2 steps in PET-MAD, 2 steps in PET-OMATPES (from PET-MAD's result), 2 steps in PET-OMat and 2 steps in MACE-MPA-0."]}, "run_times": {"this_calculation": ["The learned potentials MACE-MPA-0, PET-MAD, PET-OMat and PET-OMATPES, relaxation in each, 11 runs: from 18 s (2 atoms) to 37 s (15 atoms) on 4 vCPUs, summing to 5.1 min."]}}